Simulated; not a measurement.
{"formula": "BaAg2SiTe3S", "space_group": "Cm", "property": "infrared spectrum", "method": {"name": "r²SCAN+rVV10, from the harmonic vibrations at Γ and the Born charges, with the response to a field in r²SCAN", "program": "dft", "known_error": "In our tests of r²SCAN on 200 measured infrared and Raman lines of 41 crystals, half of the frequencies were within 1.6% and nine in ten within 7%, soft ones worst, but no intensity was compared with a measurement."}, "notes": ["By symmetry, the optical modes are 12A′ + 9A″, seen in both Raman and infrared spectra.", "Only a few kinds of bond are examined in naming a mode's motion, so it may also stretch others.", "The lines are at their harmonic, transverse frequencies. Stability away from Γ wasn't calculated. Intensities are areas, averaged over directions and for a mole of the formula as it's written. A relative one has the largest as 100. Brackets give the direction of the field that is absorbed. Only the main shares of the kinetic energy are given.", "The values leave out spin–orbit coupling.", "The remaining notes are on the crystal's structure and ground state.", "r²SCAN+rVV10 puts Cu's and Ag's filled d levels too high, so such a compound's gap is typically 0.6 to 1.1 eV too narrow, and can close."], "caution": "Some of these results are doubtful; see the notes after them.", "values": {"infrared_active_lines": 21, "strongest_line_cm-1": 503, "its_intensity_km_per_mol": 564, "total_intensity_km_per_mol": 1737, "highest_polar_longitudinal_frequency_cm-1": 520, "lines": [{"frequency_cm-1": 9, "symmetry": "A″ (∥ b)", "relative_intensity": 0, "raman_active": true, "kinetic_energy": "Ag 78%"}, {"frequency_cm-1": 24, "symmetry": "A″ (∥ b)", "relative_intensity": 0, "raman_active": true, "kinetic_energy": "Ag 52%, Te 32%, Ba 15%"}, {"frequency_cm-1": 29, "symmetry": "A′ (⊥ b)", "relative_intensity": 0, "raman_active": true, "kinetic_energy": "Te 35%, Ba 35%, Ag 22%"}, {"frequency_cm-1": 50, "symmetry": "A′ (⊥ b)", "relative_intensity": 0, "raman_active": true, "kinetic_energy": "Ag 57%, Ba 30%"}, {"frequency_cm-1": 64, "symmetry": "A″ (∥ b)", "relative_intensity": 1, "raman_active": true, "kinetic_energy": "Ag 52%, Te 43%"}, {"frequency_cm-1": 65, "symmetry": "A′ (⊥ b)", "relative_intensity": 0, "raman_active": true, "kinetic_energy": "Ag 84%"}, {"frequency_cm-1": 79, "symmetry": "A′ (⊥ b)", "relative_intensity": 14, "raman_active": true, "kinetic_energy": "Te 37%, Ba 35%"}, {"frequency_cm-1": 97, "symmetry": "A′ (⊥ b)", "relative_intensity": 5, "raman_active": true, "kinetic_energy": "Te 76%, Ba 20%"}, {"frequency_cm-1": 98, "symmetry": "A″ (∥ b)", "relative_intensity": 21, "raman_active": true, "kinetic_energy": "Te 45%, Ba 33%, Ag 21%"}, {"frequency_cm-1": 104, "symmetry": "A′ (⊥ b)", "relative_intensity": 20, "raman_active": true, "kinetic_energy": "Te 40%, Ba 33%, Ag 15%"}, {"frequency_cm-1": 110, "symmetry": "A″ (∥ b)", "relative_intensity": 1, "raman_active": true, "kinetic_energy": "Te 57%, Ba 27%"}, {"frequency_cm-1": 117, "symmetry": "A″ (∥ b)", "relative_intensity": 0, "raman_active": true, "kinetic_energy": "Te 70%, Ag 26%"}, {"frequency_cm-1": 120, "symmetry": "A′ (⊥ b)", "relative_intensity": 1, "raman_active": true, "kinetic_energy": "Te 47%, S 21%, Ag 20%"}, {"frequency_cm-1": 124, "symmetry": "A″ (∥ b)", "relative_intensity": 0, "raman_active": true, "kinetic_energy": "Te 73%, Ag 24%"}, {"frequency_cm-1": 150, "symmetry": "A′ (⊥ b)", "relative_intensity": 3, "raman_active": true, "kinetic_energy": "Te 56%, S 25%, Ag 15%"}, {"frequency_cm-1": 153, "symmetry": "A′ (⊥ b)", "relative_intensity": 13, "raman_active": true, "kinetic_energy": "Te 50%, S 33%"}, {"frequency_cm-1": 208, "symmetry": "A″ (∥ b)", "relative_intensity": 19, "raman_active": true, "kinetic_energy": "S 89%", "motion": "stretches Ag–S"}, {"frequency_cm-1": 222, "symmetry": "A′ (⊥ b)", "relative_intensity": 0, "raman_active": true, "kinetic_energy": "S 43%, Te 28%, Si 28%", "motion": "shifts SiS groups"}, {"frequency_cm-1": 345, "symmetry": "A′ (⊥ b)", "relative_intensity": 58, "raman_active": true, "kinetic_energy": "Si 89%", "motion": "turns SiS groups"}, {"frequency_cm-1": 357, "symmetry": "A″ (∥ b)", "relative_intensity": 50, "raman_active": true, "kinetic_energy": "Si 88%", "motion": "stretches Si–Te"}, {"frequency_cm-1": 503, "symmetry": "A′ (⊥ b)", "relative_intensity": 100, "raman_active": true, "kinetic_energy": "Si 57%, S 42%", "motion": "stretches Si–S"}]}, "structure": {"cell": {"a": 8.87, "b": 10.448, "c": 6.552, "beta": 129.08}, "sites": [["Ag", "4b", 0, 0.24, 0], ["Ba", "2a", 0.4491, 0, 0.4528], ["Si", "2a", -0.0065, 0, 0.5405], ["Te", "2a", 0.6488, 0, 0.1205], ["Te", "4b", 0.1441, 0.1975, 0.5181], ["S", "2a", 0.0182, 0, 0.8829]], "relaxed_in": "r²SCAN+rVV10", "starting_structure": "a calculated one from the Open Quantum Materials Database"}, "ground_state": {"method": "r²SCAN+rVV10", "program": "dft", "energy_above_hull_meV_per_atom": 59, "magnetic_order": "none"}, "notes_on_the_results": {"notes": ["The Born charges, as means over directions and each element's atoms, are 1.16 for Ag, 2.76 for Ba, 2.61 for Si, −1.78 for Te and −2.35 for S. A line's dipole needn't follow from the mean Born charges, since their principal values run from 0.54 to 1.60 for Ag, from −2.38 to −1.30 for Te and from −3.34 to −1.69 for S.", "The polar mode at 9 cm⁻¹ is so soft that a small error in the forces would move it far.", "The lowest vibration at Γ, at 9 cm⁻¹, is too near zero to tell whether the crystal would distort."]}, "run_times": {"this_property": ["r²SCAN+rVV10 finite-difference Γ-point phonons with their ground state, 2 runs (8 atoms): 2.1 min (105 k-points) and 5.5 min (392 k-points) on 16 vCPUs.", "r²SCAN DFPT permittivity and Born charges with their ground state (8 atoms, 105 k-points, 324-point k-mesh for the density and further k-points of its own for the field's response): 3.3 min on 16 vCPUs (Intel Xeon).", "Together these used 2.9 vCPU-hours."]}}